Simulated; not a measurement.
{"formula": "ScZr2", "space_group": "Cmcm", "property": "surface energy and work function", "of": {"face": "(1 1 0)", "termination": "ScZr, with 2 Zr at 1.62 Å beneath it as cut"}, "method": {"name": "r²SCAN on a slab", "program": "dft", "known_error": "In our r²SCAN tests, work functions were 0.2 eV too low on average and up to 0.7 (37 faces of 16 crystals), and five elements' mean surface energies within 21% of measurement; compounds' are untested."}, "notes": ["The surface stress is rough: in our test on one face of a metal, it went from 0.8 to 1.9 N/m with the mesh and the thickness.", "The cut breaks 20.6 Sc–Zr (3.26 to 3.29 Å), 13.8 Zr–Zr (3.17 to 3.24 Å) and 6.9 Sc–Sc (3.20 Å) bonds per nm², for the two new faces together.", "The slab is bare and stoichiometric. A learned potential (PET-OMat) chose its cut and starting positions, from which r²SCAN relaxed it. A reconstruction may have been missed, and no other thickness was tried."], "values": {"surface_energy_J_per_m2": 1.52, "work_function_eV": 3.14, "tensile_surface_stress_averaged_over_directions_N_per_m": 2.5, "outer_atoms_move_out_from_slab_middle_A": {"Sc": -0.02, "Zr": -0.11}}, "structure": {"cell": {"a": 9.845, "b": 5.637, "c": 5.123}, "sites": [["Sc", "4c", 0, 0.1702, 0.25], ["Zr", "8g", 0.1685, 0.6657, 0.25]], "relaxed_in": "r²SCAN", "starting_structure": "a calculated one from the Open Quantum Materials Database", "slab": {"atoms": 18, "thickness_A": 14.7, "surface_cell": {"a": 5.12, "b": 5.67, "gamma": 90.0}}}, "ground_state": {"method": "r²SCAN", "program": "dft", "energy_above_hull_meV_per_atom": 8, "magnetic_order": "none"}, "run_times": {"this_property": ["The learned potential PET-OMat, first guess at the structure, which DFT may not use (6 atoms): 9 s on 4 vCPUs (Intel Xeon).", "The learned potential PET-OMat, screening and relaxations of candidate slabs, 3 runs (at most 112 atoms): from 21 s (1 face) to 1.7 min (12 faces) on 16 vCPUs, summing to 2.4 min.", "r²SCAN relaxation in a fixed cell, 3 runs (18 atoms, cell with vacuum): from 31 s (49 k-points, 6 steps) to 59 s (56 k-points, 5 steps) on 16 vCPUs (Intel Xeon), summing to 2.0 min.", "r²SCAN single point, 5 runs: from 21 s (18 atoms, 100 k-points, cell with vacuum) to 67 s (18 atoms, 110 k-points, cell with vacuum) on 16 vCPUs (Intel Xeon), summing to 3.1 min.", "r²SCAN single point (6 atoms, 1,300 k-points): 20 s on 4 vCPUs (AMD EPYC).", "Together these used 2.0 vCPU-hours.", "These runs were for 3 cuts of its faces together."]}}